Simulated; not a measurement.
{"formula": "CrFeZn2", "space_group": "P4mm", "property": "orbital make-up of the electronic states", "method": {"name": "r²SCAN, with Löwdin's projections of the states", "program": "our DFT code", "known_error": "In our tests on 61 crystals, our DFT code and VASP agreed within 0.05 eV on a centre and 1 point on a share nine times in ten, but another choice of orbitals often changes a share by 10 to 60% of itself, and typically moves a centre by 0.1 eV, or by 0.3 for an early metal's d and 0.7 for a metal's p."}, "notes": ["Our DFT code projects the states on free atoms' orbitals, made orthogonal by Löwdin's method, and our own script averages over energy, so counts and shares are approximate.", "A shell's centre is the mean energy of the middle 80% of its filled states, over all its element's atoms, and its marks are the means around their 10% and 90% points. Its count includes its share of the bonds, so a formally empty shell has one too.", "In our tests against measurement (in arXiv:1505.05245 and arXiv:2007.11150), r²SCAN put the d states of Zn and Cd 1.6 to 3.2 eV too high.", "Energies are from the Fermi level, and states are counted down to −12 eV, or −17 for Cr 3d and Zn 3d. A shell may have gaps between its marks, so its centre is a mean and needn't be a level. Weight in a distant band can pull a mark far out, and the centre too.", "Densities of states are of both spins, and are converged to about 5%, except beside narrow peaks and in dips. Those at the Fermi level are averaged over about 0.1 eV, so beside a steep edge they take in its tail.", "The rest of the states lies in shells that aren't named, such as most elements' outer s, or in no orbital, as between the atoms. Most metals' empty p shells aren't projected on, so their neighbours' counts and shares take in part of that weight.", "The remaining notes are on the crystal's structure and ground state.", "r²SCAN puts the magnetic metals Cr, Fe and Co too low in energy beside many of their compounds, so one that has been made can seem unstable, most of all where that element is among its competing phases.", "r²SCAN can give a metal moments that are too large, or that the real one lacks, and can choose the wrong order."], "caution": "The crystal's structure or ground state is in some doubt; see the notes after the results.", "values": {"filled_shells": {"Cr 3d": {"electrons_per_atom": 5.2, "centre_eV": -2.17, "lower_mark_eV": -3.9, "upper_mark_eV": -0.8}, "Fe 3d": {"electrons_per_atom": 6.8, "centre_eV": -2.72, "lower_mark_eV": -4.4, "upper_mark_eV": -0.7}, "Zn 3d": {"electrons_per_atom": 10.0, "centre_eV": -7.81, "lower_mark_eV": -8.5, "upper_mark_eV": -7.2}}, "states_at_the_fermi_level_per_eV_per_atom": 0.38, "mean_states_per_eV_per_atom_in_ranges_from_the_fermi_level": {"−1.5 to 0 eV": 0.69, "−0.3 to 0 eV": 0.47, "0 to 0.3 eV": 0.38, "0 to 1.5 eV": 0.54}, "shares_at_the_fermi_level_percent": {"Fe 3d": 41, "Cr 3d": 25, "Zn 3d": 1, "the rest": 33}, "states_at_the_fermi_level_per_eV_per_atom_of_its_element": {"Cr 3d": 0.38, "Fe 3d": 0.64, "Zn 3d": 0.007}}, "structure": {"cell": {"a": 2.574, "c": 8.067}, "sites": [["Cr", "1a", 0, 0, 0], ["Fe", "1b", 0.5, 0.5, 0.2544], ["Zn", "1a", 0, 0, 0.4911], ["Zn", "1b", 0.5, 0.5, 0.7465]], "relaxed_in": "r²SCAN", "starting_structure": "a calculated one from the Alexandria database"}, "ground_state": {"method": "r²SCAN", "program": "our DFT code", "energy_above_hull_meV_per_atom": 152, "magnetic_order": "ferrimagnetic"}, "notes_on_the_results": {"notes": ["Within 1.5 eV of the Fermi level the density of states, per eV and atom and averaged over about 0.1 eV, is highest (0.86) at −0.75 eV. Within 1.5 eV of the Fermi level it is lowest (0.34) at +0.35 eV.", "The remaining notes are on the crystal's structure and ground state.", "The crystal's relaxation moved far from the starting structure.", "In its magnetic order, a distortion shifts atoms by up to 0.01 Å, which is averaged out in the structure that is given."]}, "run_times": {"this_property": ["Our DFT code, r²SCAN single point with density of states (16 atoms, 245 k-points, 1,352-point k-mesh for the density of states, spin-polarised): 1.8 min on 16 vCPUs (AMD EPYC)."]}}